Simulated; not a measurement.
{"formula": "Sc5GaSb3", "space_group": "Pnma", "property": "relaxed structure and formation energy", "method": {"name": "r²SCAN", "program": "dft", "known_error": "On compounds other than oxides and halides in our tests, it missed measured formation enthalpies by 0.06 eV per atom and volumes by 1.6% on average. Its competing phases and elements may have used any of our builds. Put on one zero, their energies agreed within 0.13 meV per atom in nine of ten, but about one magnetic run in fifty ended in another state."}, "notes": ["A learned potential took the relaxation's first steps, and DFT finished it. No distortion of lower symmetry was looked for, except any that an order of spins or orbitals brings, so the crystal may be unstable against one.", "The values with spin–orbit coupling rest on a further run, with no atom moved and the spins started along c. All the others leave it out.", "The hull is built from a list of measured and predicted phases of these elements, in the same method. Most of those were relaxed by a learned potential and then loosely by DFT, which in a few left the potential's cell as it was.", "In our tests the cohesive energies of 22 transition metals missed by 0.4 eV per atom on average, and a compound carries its elements' errors in proportion.", "The states at the Fermi level are averaged over about 0.1 eV.", "A label such as Sc1 counts that element's sites, in the structure's order.", "The formation energy is relative to hcp Sc (ferromagnetic in r²SCAN, unlike the real metal; the moments lower that metal by about 40 meV per Sc atom), α-Ga and rhombohedral Sb.", "Our list of phases has no other structure of this formula, so none was compared."], "caution": "Some of these results are doubtful; see the notes after them.", "structure": {"cell": {"a": 7.568, "b": 14.365, "c": 7.585}, "sites": [["Sc", "4c", 0.2262, 0.25, 0.0074], ["Sc", "8d", 0.0648, 0.1153, 0.3191], ["Sc", "8d", 0.1033, 0.6219, 0.1484], ["Ga", "4c", 0.3718, 0.25, 0.3528], ["Sb", "4c", 0.0949, 0.25, 0.6248], ["Sb", "8d", 0.2423, 0.0452, 0.9775]], "relaxed_in": "r²SCAN", "before_relaxation": {"source": "a guess, made by putting other elements into another crystal's structure, and relaxing or resizing it with learned potentials", "space_group": "Pnma", "cell": {"a": 7.552, "b": 14.498, "c": 7.57}, "sites": [["Sc", "4c", 0.2314, 0.25, 0.0081], ["Sc", "8d", 0.067, 0.1152, 0.3179], ["Sc", "8d", 0.0982, 0.6193, 0.148], ["Ga", "4c", 0.3759, 0.25, 0.3554], ["Sb", "4c", 0.1027, 0.25, 0.623], ["Sb", "8d", 0.2465, 0.0453, 0.9804]]}}, "values": {"formation_energy_eV_per_atom": -0.979, "energy_above_hull_meV_per_atom": 0, "cohesive_energy_eV_per_atom": 4.38, "band_gap_eV": 0.0, "states_at_fermi_level_per_eV_per_atom": 0.74, "unenhanced_sommerfeld_coefficient_mJ_per_K2_per_mol_of_atoms": 1.75, "density_g_per_cm3": 5.31, "volume_Å3_per_atom": 22.91, "magnetic_order": "ferromagnetic", "kind_of_order_is_decided_in_this_method": false, "net_moment_μB_per_formula_unit": 0.83, "formation_energy_with_spin_orbit_eV_per_atom": -0.978, "band_gap_with_spin_orbit_eV": 0.0, "states_at_fermi_level_with_spin_orbit_per_eV_per_atom": 0.75, "dimensions_of_bonding": 3, "is_polar": false, "nearest_neighbours_Å": {"Sc–Ga": 2.75, "Sc–Sb": 2.92}, "neighbours": {"Sc1": "2 Ga at 2.84 and 2.88 Å, 4 Sb (2 at 2.95, 1 at 2.97 and 1 at 3.07 Å) and 8 Sc at 3.29 to 3.53 Å", "Sc2": "2 Ga at 2.75 and 3.03 Å, 4 Sb at 2.98 to 3.09 Å and 4 Sc at 3.29 to 3.66 Å", "Sc3": "1 Ga at 2.91 Å, 5 Sb at 2.92 to 2.99 Å and 6 Sc at 3.32 to 3.77 Å", "Ga": "8 Sc at 2.75 to 3.03 Å and 1 Sb at 2.94 Å", "Sb1": "8 Sc at 2.93 to 3.07 Å and 1 Ga at 2.94 Å", "Sb2": "7 Sc at 2.92 to 3.09 Å"}, "shortest_distances_of_other_pairs_Å": {"Sb–Sb": 3.91}, "lowest_mixture_of_other_formulas": [{"formula": "Sc5Ga2Sb2", "space_group": "Cmce", "share_of_atoms": 0.5, "formation_energy_eV_per_atom": -0.903, "structure_is_from": "Alexandria"}, {"formula": "ScSb", "space_group": "Fm-3m", "share_of_atoms": 0.278, "formation_energy_eV_per_atom": -1.121, "structure_is_from": "the Materials Project"}, {"formula": "Sc5Sb3", "space_group": "Pnma", "share_of_atoms": 0.222, "formation_energy_eV_per_atom": -0.973, "structure_is_from": "the Materials Project"}], "energy_above_that_mixture_meV_per_atom": 0}, "notes_on_the_results": {"notes": ["The relaxed crystal is itself among the listed phases, one built by analogy with a form of Ho₅GaSb₃.", "The magnetic order is undecided, since the lowest states are too close to rank with confidence. DFT often gives a metal weak moments that the real one lacks, so this one's may not be real."]}, "run_times": {"relaxation_and_ground_state": ["The learned potential PET-MAD, first guess at the structure, which DFT may not use (36 atoms): 16 s on 4 vCPUs (Intel Xeon).", "r²SCAN single point, 18 runs: from 17 s (36 atoms, 120 k-points) to 2.6 min (36 atoms, 48 k-points, spin-polarised, light settings) on 16 vCPUs, summing to 20 min.", "r²SCAN relaxation, 2 runs (36 atoms, 48 k-points): 72 s (6 steps) and 2.7 min (spin-polarised, 5 steps) on 16 vCPUs (Intel Xeon).", "r²SCAN single point with band energies (36 atoms, 120 k-points, bands at 84 k-points, spin-polarised): 96 s on 16 vCPUs (AMD EPYC).", "r²SCAN single point with density of states (36 atoms, 24 k-points, 192-point k-mesh for the density of states, spin-polarised): 1.9 min on 16 vCPUs (Intel Xeon).", "r²SCAN+SOC single point with density of states (36 atoms, 24 k-points, 192-point k-mesh for the density of states): 7.9 min on 16 vCPUs (Intel Xeon).", "Together these used 9.5 vCPU-hours."]}}